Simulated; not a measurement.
{"formula": "Y2FeRhAl4", "space_group": "Amm2", "property": "magnetic ground state among collinear orders", "method": {"name": "r²SCAN", "program": "dft", "known_error": "On metals of V to Ni other than oxides and halides in our tests, it told rightly whether a magnet has a net moment or is an antiferromagnet in 82 of 96, made strong magnets' net moments 14% too large on average, and gave moments to 13 of 22 that have no magnetic order. Its competing phases and elements may have used any of our builds. Put on one zero, their energies agreed within 0.13 meV per atom in nine of ten, but about one magnetic run in fifty ended in another state."}, "notes": ["The moments are spins alone, and a site's is that within a sphere whose radius is about 0.4 of its atom's shortest bond.", "A label such as Y1 counts that element's sites, in the structure's order.", "r²SCAN puts the magnetic metals Cr, Fe and Co too low in energy beside many of their compounds, so one that has been made can seem unstable, most of all where that element is among its competing phases.", "Plain r²SCAN's moments in the antiferromagnetic metals that we tested were about right where the measured ones are large, but 1 to 2 μB too high where those are about 2 μB or less. Plain r²SCAN also gives moments, small or large, to many metals that have no magnetic order."], "caution": "Some of these results are doubtful; see the notes after them.", "values": {"magnetic_order": "antiferromagnetic", "kind_of_order_is_decided_in_this_method": true, "net_moment_μB_per_formula_unit": 0.0, "site_moments_μB": {"Y1": [0.06, -0.06], "Fe": [2.28, -2.28]}, "list_of_orders": [{"order": "the ground state's order (spins opposed in none of the Fe–Fe pairs at 4.10 Å, none at 5.54 Å and all at 7.10 Å)", "energy_meV_per_magnetic_atom": -34}, {"order": "spins opposed in all of the Fe–Fe pairs at 4.10 Å, half at 5.54 Å and all at 7.10 Å", "energy_meV_per_magnetic_atom": -23}, {"order": "spins opposed in none of the Fe–Fe pairs at 4.10 Å, all at 5.54 Å and none at 7.10 Å", "energy_meV_per_magnetic_atom": -15.7}, {"order": "spins opposed in all of the Fe–Fe pairs at 4.10 Å, half at 5.54 Å and none at 7.10 Å", "energy_meV_per_magnetic_atom": -11.1}, {"order": "parallel spins", "energy_meV_per_magnetic_atom": 0}]}, "structure": {"cell": {"a": 7.041, "b": 4.121, "c": 10.28}, "sites": [["Y", "2a", 0, 0, 0], ["Y", "2b", 0.5, 0, 0.1311], ["Fe", "2a", 0, 0, 0.2779], ["Rh", "2b", 0.5, 0, 0.854], ["Al", "4c", 0.1936, 0, 0.7199], ["Al", "4c", 0.3041, 0, 0.4122]], "relaxed_in": "r²SCAN", "starting_structure": "a calculated one from the Open Quantum Materials Database"}, "ground_state": {"method": "r²SCAN", "program": "dft", "energy_above_hull_meV_per_atom": 72}, "notes_on_the_results": {"notes": ["By their coarse meshes of k-points, the list's energies can be several meV off.", "Spins are parallel out to 5.54 Å, and opposed in all of the Fe–Fe pairs at 7.04 Å and in none at 8.04 Å. The spins form alternating (100) layers, 7.0 Å apart.", "This is the lowest state found from 11 collinear starts. The list's distances and energies, per Fe, are from rougher runs with fewer k-points, on the structure relaxed from parallel spins. With the two compared states relaxed and with the full k-points, this state lies 52 meV per Fe below parallel spins. The list leaves out further states, from −7.4 up.", "By our own fit to the orders' energies, the couplings compete. So a non-collinear order, which this search leaves out, is likely to be lower."]}}